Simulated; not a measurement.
{"series": "A free film of monoclinic (P2₁/c) ZrO2 with (110) faces, at its crystal's own lattice, bare", "what_changes": "the thickness", "about": "These values are gathered from the members' own records, and the series may have further members that aren't given here. A pair of members is compared in the methods that have both. The methods disagree on it if two put it in opposite orders, each by more than any stated margin, and it's otherwise too close to tell if one is within that margin. Signs are counted likewise. A percentage is null where the mean size is within the margin. Agreement between methods doesn't show that they're right.", "quantities": [{"quantity": "the mean surface energy of its two faces, in J/m²", "methods_and_checks": ["Single points, in VASP unless another code is named, on r²SCAN+rVV10 structures that the learned potential PET-MAD searched, at 0 K with static nuclei. One-shot HSE06 is HSE06's energy and levels on r²SCAN+rVV10's orbitals, without self-consistency. r²SCAN+rVV10's bare surface energies, as means over Wulff shapes, against 17 measured on oxides, nearly all by calorimetry on powders: 28% off on average (our mark is 25%), and 7 are too large in size; the changes between them are 79% off (mark 50%), and 37 of 49 go the right way. This missed our marks. The measurements disagree too: monoclinic ZrO2 has 3.45 J/m² by its heat of solution (Radha et al., 2009), and 1.93 by that of adsorbing water (Drazin and Castro, 2015). r²SCAN+rVV10's shifts of the outer atoms, against 18 from diffraction on TiO2, Al2O3, MgO and ZnO: 64% off on average (our mark is 40%), and 12 are too large in size; 16 of 18 have the right sign. This missed our marks. A search with twice the effort, from another seed, found a lower form, by over 0.02 J/m², in 0 of 40 bare films that keep their phase. The largest gain was 0.00 J/m², or 0% of their mean surface energy. The records give the forms so found, but a film with no such start may have missed as much."], "members": [{"member": "3 layers", "note": "A film that we count as having left this phase is 0.13 J/m² lower in r²SCAN+rVV10. Any faces with which it leaves its phase are passed over, so its faces needn't be those that it has at other thicknesses. Its cut leaves two unlike faces.", "r²SCAN+rVV10": 2.009, "r²SCAN": 1.801, "PBEsol": 1.709, "LDA": 1.942, "one-shot HSE06": 1.704, "HSE06": 1.703}, {"member": "4 layers", "r²SCAN+rVV10": 1.634, "r²SCAN": 1.424, "PBEsol": 1.309, "LDA": 1.506, "one-shot HSE06": 1.309, "HSE06": 1.307}, {"member": "5 layers", "note": "Its cut leaves two unlike faces.", "r²SCAN+rVV10": 1.909, "r²SCAN": 1.69, "PBEsol": 1.595, "LDA": 1.825, "one-shot HSE06": 1.59, "HSE06": 1.588}, {"member": "6 layers", "r²SCAN+rVV10": 1.697, "r²SCAN": 1.48, "PBEsol": 1.361, "LDA": 1.553, "one-shot HSE06": 1.363, "HSE06": 1.361}, {"member": "7 layers", "note": "Its cut leaves two unlike faces.", "r²SCAN+rVV10": 1.884, "r²SCAN": 1.661, "PBEsol": 1.567, "LDA": 1.797, "one-shot HSE06": 1.561, "HSE06": 1.56}, {"member": "8 layers", "r²SCAN+rVV10": 1.712, "r²SCAN": 1.492, "PBEsol": 1.373, "LDA": 1.563, "one-shot HSE06": 1.373, "HSE06": 1.371}, {"member": "10 layers", "r²SCAN+rVV10": 1.716, "r²SCAN": 1.495, "PBEsol": 1.375, "LDA": 1.566, "one-shot HSE06": 1.375}, {"member": "12 layers", "r²SCAN+rVV10": 1.716, "r²SCAN": 1.495, "PBEsol": 1.375, "LDA": 1.565, "one-shot HSE06": 1.375}, {"member": "16 layers", "r²SCAN+rVV10": 1.715, "r²SCAN": 1.494, "PBEsol": 1.374, "LDA": 1.565, "one-shot HSE06": 1.374}], "agreement": {"margin": 0.02, "all methods": {"on_each_member's_sign": {"agree": 9, "disagree": 0}, "on_each_pair's_order": {"agree": 26, "disagree": 0, "too_close_to_tell": 10}}, "r²SCAN against r²SCAN+rVV10": {"on_each_member's_sign": {"agree": 9, "disagree": 0}, "on_each_pair's_order": {"agree": 26, "disagree": 0, "too_close_to_tell": 10}, "mean_difference": -0.218, "mean_absolute_difference_as_percent_of_the_mean_size": 12.3, "mean_absolute_difference_in_changes_between_members_as_percent_of_their_mean_size": 4.2}, "PBEsol against r²SCAN+rVV10": {"on_each_member's_sign": {"agree": 9, "disagree": 0}, "on_each_pair's_order": {"agree": 26, "disagree": 0, "too_close_to_tell": 10}, "mean_difference": -0.328, "mean_absolute_difference_as_percent_of_the_mean_size": 18.5, "mean_absolute_difference_in_changes_between_members_as_percent_of_their_mean_size": 12.4}, "LDA against r²SCAN+rVV10": {"on_each_member's_sign": {"agree": 9, "disagree": 0}, "on_each_pair's_order": {"agree": 26, "disagree": 0, "too_close_to_tell": 10}, "mean_difference": -0.123, "mean_absolute_difference_as_percent_of_the_mean_size": 6.9, "mean_absolute_difference_in_changes_between_members_as_percent_of_their_mean_size": 27.4}, "one-shot HSE06 against r²SCAN+rVV10": {"on_each_member's_sign": {"agree": 9, "disagree": 0}, "on_each_pair's_order": {"agree": 26, "disagree": 0, "too_close_to_tell": 10}, "mean_difference": -0.33, "mean_absolute_difference_as_percent_of_the_mean_size": 18.6, "mean_absolute_difference_in_changes_between_members_as_percent_of_their_mean_size": 10.5}, "HSE06 against r²SCAN+rVV10": {"on_each_member's_sign": {"agree": 6, "disagree": 0}, "on_each_pair's_order": {"agree": 14, "disagree": 0, "too_close_to_tell": 1}, "mean_difference": -0.326, "mean_absolute_difference_as_percent_of_the_mean_size": 18.0, "mean_absolute_difference_in_changes_between_members_as_percent_of_their_mean_size": 8.3}}}, {"quantity": "the film's energy over the compound's usual crystal, in meV per cation", "methods_and_checks": ["Single points, in VASP unless another code is named, on r²SCAN+rVV10 structures that the learned potential PET-MAD searched, at 0 K with static nuclei. One-shot HSE06 is HSE06's energy and levels on r²SCAN+rVV10's orbitals, without self-consistency. r²SCAN+rVV10's bare surface energies, as means over Wulff shapes, against 17 measured on oxides, nearly all by calorimetry on powders: 28% off on average (our mark is 25%), and 7 are too large in size; the changes between them are 79% off (mark 50%), and 37 of 49 go the right way. This missed our marks. The measurements disagree too: monoclinic ZrO2 has 3.45 J/m² by its heat of solution (Radha et al., 2009), and 1.93 by that of adsorbing water (Drazin and Castro, 2015). r²SCAN+rVV10's shifts of the outer atoms, against 18 from diffraction on TiO2, Al2O3, MgO and ZnO: 64% off on average (our mark is 40%), and 12 are too large in size; 16 of 18 have the right sign. This missed our marks. A search with twice the effort, from another seed, found a lower form, by over 0.02 J/m², in 0 of 40 bare films that keep their phase. The largest gain was 0.00 J/m², or 0% of their mean surface energy. The records give the forms so found, but a film with no such start may have missed as much."], "members": [{"member": "3 layers", "note": "A film that we count as having left this phase is 0.13 J/m² lower in r²SCAN+rVV10. Any faces with which it leaves its phase are passed over, so its faces needn't be those that it has at other thicknesses. Its cut leaves two unlike faces.", "r²SCAN+rVV10": 1610.6, "r²SCAN": 1443.7, "PBEsol": 1370.4, "LDA": 1557.3, "one-shot HSE06": 1366.1, "HSE06": 1365.1}, {"member": "4 layers", "r²SCAN+rVV10": 982.8, "r²SCAN": 856.0, "PBEsol": 787.3, "LDA": 905.7, "one-shot HSE06": 787.0, "HSE06": 786.0}, {"member": "5 layers", "note": "Its cut leaves two unlike faces.", "r²SCAN+rVV10": 918.5, "r²SCAN": 812.9, "PBEsol": 767.4, "LDA": 877.7, "one-shot HSE06": 764.7, "HSE06": 764.0}, {"member": "6 layers", "r²SCAN+rVV10": 680.4, "r²SCAN": 593.3, "PBEsol": 545.8, "LDA": 622.7, "one-shot HSE06": 546.2, "HSE06": 545.5}, {"member": "7 layers", "note": "Its cut leaves two unlike faces.", "r²SCAN+rVV10": 647.3, "r²SCAN": 570.7, "PBEsol": 538.4, "LDA": 617.3, "one-shot HSE06": 536.4, "HSE06": 535.9}, {"member": "8 layers", "r²SCAN+rVV10": 514.6, "r²SCAN": 448.6, "PBEsol": 412.7, "LDA": 470.0, "one-shot HSE06": 412.7, "HSE06": 412.1}, {"member": "10 layers", "r²SCAN+rVV10": 412.8, "r²SCAN": 359.6, "PBEsol": 330.7, "LDA": 376.6, "one-shot HSE06": 330.7}, {"member": "12 layers", "r²SCAN+rVV10": 344.0, "r²SCAN": 299.7, "PBEsol": 275.6, "LDA": 313.7, "one-shot HSE06": 275.6}, {"member": "16 layers", "r²SCAN+rVV10": 257.9, "r²SCAN": 224.5, "PBEsol": 206.5, "LDA": 235.2, "one-shot HSE06": 206.5}], "agreement": {"margin": 3.0, "all methods": {"on_each_member's_sign": {"agree": 9, "disagree": 0}, "on_each_pair's_order": {"agree": 36, "disagree": 0}}, "r²SCAN against r²SCAN+rVV10": {"on_each_member's_sign": {"agree": 9, "disagree": 0}, "on_each_pair's_order": {"agree": 36, "disagree": 0}, "mean_difference": -84.4, "mean_absolute_difference_as_percent_of_the_mean_size": 11.9, "mean_absolute_difference_in_changes_between_members_as_percent_of_their_mean_size": 10.7}, "PBEsol against r²SCAN+rVV10": {"on_each_member's_sign": {"agree": 9, "disagree": 0}, "on_each_pair's_order": {"agree": 36, "disagree": 0}, "mean_difference": -126.0, "mean_absolute_difference_as_percent_of_the_mean_size": 17.8, "mean_absolute_difference_in_changes_between_members_as_percent_of_their_mean_size": 15.4}, "LDA against r²SCAN+rVV10": {"on_each_member's_sign": {"agree": 9, "disagree": 0}, "on_each_pair's_order": {"agree": 36, "disagree": 0}, "mean_difference": -43.6, "mean_absolute_difference_as_percent_of_the_mean_size": 6.2, "mean_absolute_difference_in_changes_between_members_as_percent_of_their_mean_size": 4.2}, "one-shot HSE06 against r²SCAN+rVV10": {"on_each_member's_sign": {"agree": 9, "disagree": 0}, "on_each_pair's_order": {"agree": 36, "disagree": 0}, "mean_difference": -127.0, "mean_absolute_difference_as_percent_of_the_mean_size": 17.9, "mean_absolute_difference_in_changes_between_members_as_percent_of_their_mean_size": 15.6}, "HSE06 against r²SCAN+rVV10": {"on_each_member's_sign": {"agree": 6, "disagree": 0}, "on_each_pair's_order": {"agree": 15, "disagree": 0}, "mean_difference": -158.0, "mean_absolute_difference_as_percent_of_the_mean_size": 17.7, "mean_absolute_difference_in_changes_between_members_as_percent_of_their_mean_size": 14.7}}}, {"quantity": "the film's gap, in eV", "methods_and_checks": ["Single points, in VASP unless another code is named, on r²SCAN+rVV10 structures that the learned potential PET-MAD searched, at 0 K with static nuclei. One-shot HSE06 is HSE06's energy and levels on r²SCAN+rVV10's orbitals, without self-consistency. The crystals' ionisation energies in HSE06, one-shot or self-consistent, against 9 from photoemission on oxides and GaN: 7% off on average (our mark is 10%), and 3 are too large in size; the changes between them are 71% off (mark 50%), and 24 of 27 go the right way. This missed our marks. A search with twice the effort, from another seed, found a lower form, by over 0.02 J/m², in 0 of 40 bare films that keep their phase. The largest gain was 0.00 J/m², or 0% of their mean surface energy. The records give the forms so found, but a film with no such start may have missed as much. One-shot gaps are wider than self-consistent ones by 10% in TiO2, 32% in CeO2, and within 5% of them in our other compounds that had both."], "members": [{"member": "3 layers", "note": "A film that we count as having left this phase is 0.13 J/m² lower in r²SCAN+rVV10. Any faces with which it leaves its phase are passed over, so its faces needn't be those that it has at other thicknesses. Its cut leaves two unlike faces.", "r²SCAN+rVV10": 3.57, "one-shot HSE06": 4.66, "HSE06": 4.53}, {"member": "4 layers", "r²SCAN+rVV10": 4.24, "one-shot HSE06": 5.41, "HSE06": 5.28}, {"member": "5 layers", "note": "Its cut leaves two unlike faces.", "r²SCAN+rVV10": 3.8, "one-shot HSE06": 4.93, "HSE06": 4.79}, {"member": "6 layers", "r²SCAN+rVV10": 4.19, "one-shot HSE06": 5.33, "HSE06": 5.2}, {"member": "7 layers", "note": "Its cut leaves two unlike faces.", "r²SCAN+rVV10": 3.81, "one-shot HSE06": 4.96, "HSE06": 4.82}, {"member": "8 layers", "r²SCAN+rVV10": 4.19, "one-shot HSE06": 5.33, "HSE06": 5.18}, {"member": "10 layers", "r²SCAN+rVV10": 4.19, "one-shot HSE06": 5.33}, {"member": "12 layers", "r²SCAN+rVV10": 4.15, "one-shot HSE06": 5.32}, {"member": "16 layers", "r²SCAN+rVV10": 4.11, "one-shot HSE06": 5.29}], "agreement": {"margin": 0.05, "all methods": {"on_each_member's_sign": {"agree": 9, "disagree": 0}, "on_each_pair's_order": {"agree": 22, "disagree": 0, "too_close_to_tell": 14}}, "one-shot HSE06 against r²SCAN+rVV10": {"on_each_member's_sign": {"agree": 9, "disagree": 0}, "on_each_pair's_order": {"agree": 22, "disagree": 0, "too_close_to_tell": 14}, "mean_difference": 1.15, "mean_absolute_difference_as_percent_of_the_mean_size": 28.4, "mean_absolute_difference_in_changes_between_members_as_percent_of_their_mean_size": 11.7}, "HSE06 against r²SCAN+rVV10": {"on_each_member's_sign": {"agree": 6, "disagree": 0}, "on_each_pair's_order": {"agree": 11, "disagree": 0, "too_close_to_tell": 4}, "mean_difference": 1.0, "mean_absolute_difference_as_percent_of_the_mean_size": 25.2, "mean_absolute_difference_in_changes_between_members_as_percent_of_their_mean_size": 9.8}}}, {"quantity": "the crystal's ionisation energy through the film's faces, as their mean, in eV", "methods_and_checks": ["Single points, in VASP unless another code is named, on r²SCAN+rVV10 structures that the learned potential PET-MAD searched, at 0 K with static nuclei. One-shot HSE06 is HSE06's energy and levels on r²SCAN+rVV10's orbitals, without self-consistency. The crystals' ionisation energies in HSE06, one-shot or self-consistent, against 9 from photoemission on oxides and GaN: 7% off on average (our mark is 10%), and 3 are too large in size; the changes between them are 71% off (mark 50%), and 24 of 27 go the right way. This missed our marks. A search with twice the effort, from another seed, found a lower form, by over 0.02 J/m², in 0 of 40 bare films that keep their phase. The largest gain was 0.00 J/m², or 0% of their mean surface energy. The records give the forms so found, but a film with no such start may have missed as much. One-shot gaps are wider than self-consistent ones by 10% in TiO2, 32% in CeO2, and within 5% of them in our other compounds that had both."], "members": [{"member": "3 layers", "note": "A film that we count as having left this phase is 0.13 J/m² lower in r²SCAN+rVV10. Any faces with which it leaves its phase are passed over, so its faces needn't be those that it has at other thicknesses. Its cut leaves two unlike faces.", "r²SCAN+rVV10": 6.0, "one-shot HSE06": 6.74, "HSE06": 6.67}, {"member": "4 layers", "r²SCAN+rVV10": 6.16, "one-shot HSE06": 6.89, "HSE06": 6.82}, {"member": "5 layers", "note": "Its cut leaves two unlike faces.", "r²SCAN+rVV10": 6.15, "one-shot HSE06": 6.88, "HSE06": 6.81}, {"member": "6 layers", "r²SCAN+rVV10": 6.06, "one-shot HSE06": 6.8, "HSE06": 6.72}, {"member": "7 layers", "note": "Its cut leaves two unlike faces.", "r²SCAN+rVV10": 6.15, "one-shot HSE06": 6.88, "HSE06": 6.8}, {"member": "8 layers", "r²SCAN+rVV10": 6.08, "one-shot HSE06": 6.81, "HSE06": 6.74}, {"member": "10 layers", "r²SCAN+rVV10": 6.1, "one-shot HSE06": 6.83}, {"member": "12 layers", "r²SCAN+rVV10": 6.12, "one-shot HSE06": 6.85}, {"member": "16 layers", "r²SCAN+rVV10": 6.12, "one-shot HSE06": 6.85}], "agreement": {"margin": 0.05, "all methods": {"on_each_member's_sign": {"agree": 9, "disagree": 0}, "on_each_pair's_order": {"agree": 14, "disagree": 0, "too_close_to_tell": 22}}, "one-shot HSE06 against r²SCAN+rVV10": {"on_each_member's_sign": {"agree": 9, "disagree": 0}, "on_each_pair's_order": {"agree": 15, "disagree": 0, "too_close_to_tell": 21}, "mean_difference": 0.732, "mean_absolute_difference_as_percent_of_the_mean_size": 12.0, "mean_absolute_difference_in_changes_between_members_as_percent_of_their_mean_size": 6.5}, "HSE06 against r²SCAN+rVV10": {"on_each_member's_sign": {"agree": 6, "disagree": 0}, "on_each_pair's_order": {"agree": 10, "disagree": 0, "too_close_to_tell": 5}, "mean_difference": 0.66, "mean_absolute_difference_as_percent_of_the_mean_size": 10.8, "mean_absolute_difference_in_changes_between_members_as_percent_of_their_mean_size": 8.8}}}, {"quantity": "the mean surface stress, in N/m", "methods_and_checks": ["Single points, in VASP unless another code is named, on r²SCAN+rVV10 structures that the learned potential PET-MAD searched, at 0 K with static nuclei. One-shot HSE06 is HSE06's energy and levels on r²SCAN+rVV10's orbitals, without self-consistency. It hasn't been checked against measurements. A search with twice the effort, from another seed, found a lower form, by over 0.02 J/m², in 0 of 40 bare films that keep their phase. The largest gain was 0.00 J/m², or 0% of their mean surface energy. The records give the forms so found, but a film with no such start may have missed as much."], "members": [{"member": "3 layers", "note": "A film that we count as having left this phase is 0.13 J/m² lower in r²SCAN+rVV10. Any faces with which it leaves its phase are passed over, so its faces needn't be those that it has at other thicknesses. Its cut leaves two unlike faces.", "r²SCAN+rVV10": 2.04}, {"member": "4 layers", "r²SCAN+rVV10": -0.08}, {"member": "5 layers", "note": "Its cut leaves two unlike faces.", "r²SCAN+rVV10": 1.82}, {"member": "6 layers", "r²SCAN+rVV10": -0.43}, {"member": "7 layers", "note": "Its cut leaves two unlike faces.", "r²SCAN+rVV10": 1.78}, {"member": "8 layers", "r²SCAN+rVV10": -0.54}, {"member": "10 layers", "r²SCAN+rVV10": -0.54}, {"member": "12 layers", "r²SCAN+rVV10": -0.55}, {"member": "16 layers", "r²SCAN+rVV10": -0.53}]}]}